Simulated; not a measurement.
{"formula": "SrCu6Sb4", "space_group": "P-6", "property": "Mössbauer parameters", "of": {"nucleus": "121Sb"}, "method": {"name": "r²SCAN", "program": "dft", "known_error": "In our tests its isomer shifts missed 16 measured ones by 0.5 mm/s on average, and its quadrupole couplings missed 83 measured ones of various elements, three of them Sb's, by 10% in the median."}, "notes": ["The parameters are for atoms at rest. Velocities are for the γ ray of 37.13 keV. The coupling is eQVzz, for the ground level's tabulated quadrupole moment Q of −543 mb (Stone, IAEA, INDC(NDS)-0833, 2021). A site's number counts its element's sites in the structure's order.", "The isomer shift is against InSb, from the density at the nucleus by a straight line that is fitted to the measured shifts of 16 sites. In our tests that line put InSb itself at +0.47 mm/s, and not at zero. How well it ranks similar crystals hasn't been tested.", "Spin–orbit coupling is left out, which can move the gradients at and beside Sb. In our tests it moved some heavy elements' by next to nothing, and Bi's in Bi₂Se₃ by over half."], "caution": "Some of these results are doubtful; see the notes after them.", "values": {"sites": {"Sb1": {"isomer_shift_mm_per_s": -1.25, "quadrupole_coupling_mm_per_s": 3.02, "Vzz_1e21_V_per_m2": -6.88, "asymmetry": 0, "Vzz_axis": "along c"}, "Sb2": {"isomer_shift_mm_per_s": -0.3, "quadrupole_coupling_mm_per_s": -5.32, "Vzz_1e21_V_per_m2": 12.1, "asymmetry": 0.57, "Vzz_axis": "at right angles to c"}}, "mean_isomer_shift_mm_per_s": -0.53}, "structure": {"cell": {"a": 7.618, "c": 4.129}, "sites": [["Sr", "1a", 0, 0, 0], ["Cu", "3j", 0.4938, 0.1159, 0], ["Cu", "3k", 0.1088, 0.4118, 0.5], ["Sb", "1c", "1/3", "2/3", 0], ["Sb", "3k", 0.3758, 0.2814, 0.5]], "relaxed_in": "r²SCAN", "starting_structure": "a calculated one from the Alexandria database"}, "ground_state": {"method": "r²SCAN", "program": "dft", "energy_above_hull_meV_per_atom": 126, "magnetic_order": "none"}, "notes_on_the_results": {"notes": ["At Sb1, a coarser mesh of k-points changes the quadrupole coupling by 0.28 mm/s.", "By Löwdin's projections, Sb1's valence shell holds 1.81 s and 3.79 p electrons, of which the p orbital along the axis of Vzz holds 1.31 electrons, and the two across it 1.24 each on average; Sb2's valence shell holds 1.68 s and 3.78 p electrons, of which the p orbital along the axis of Vzz holds 1.19 electrons, and the two across it 1.30 each on average. These counts move charge from anions to cations, so they compare only between sites with like neighbours, and to about 0.03 electron. In our tests an imbalance of under 0.2 electron followed the gradient poorly. In a few test crystals an s electron was worth about −19 mm/s of shift, and a p electron +1."]}, "run_times": {"this_property": ["r²SCAN single point with electric field gradients (11 atoms, 1,200 k-points): 39 s on 16 vCPUs (Intel Xeon).", "r²SCAN single point with electric field gradients (11 atoms, 588 k-points): 85 s on 4 vCPUs (Intel Xeon).", "r²SCAN single point (11 atoms, 588 k-points): 73 s on 4 vCPUs (Intel Xeon).", "Together these used 21 vCPU-minutes."]}}